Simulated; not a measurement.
{"title": "A matched pair for the selective deposition of Mo: MoCl₅, with aniline as the inhibitor, on NiAl(110) and on SiO₂", "precursor": "MoCl₅ [molybdenum pentachloride]", "inhibitor": "aniline", "series": ["Selective deposition: MoCl₅ [molybdenum pentachloride], after aniline, on two surfaces. The first is each member in turn, and the second is amorphous SiO₂ with 4.1 OH per nm²"], "method": "Plane-wave PAW DFT, on periodic slabs. Learned potentials quenched any glass and proposed the poses and paths, and r²SCAN+rVV10 refined the lowest, so it gives the structures, bond lengths and charges. The other functionals' energies are single points on those structures, with hybrids only where the slab has a gap. A lower pose or path may exist, and only a few sorts of first reaction were searched. On a layer those were up to three sorts at what is left of the surface, and one attack on the inhibitor.", "known_errors": "Such calculations failed our test of whether they predict a measured selectivity. A kinetic rule, which we fixed beforehand, turned their energies into a call of growth on one surface, on the other, or with no selectivity. It was right for 22 of 50 published cases (44%), where always saying “no selectivity” is right for 25. Of the 25 selective cases it got 6 and had 3 backwards, and it called 9 of the other 25 selective. Where all the functionals agreed it was right for 19 of 38. On 24 further cases it got 11, as does that same guess. This tests the slabs, the energies and that rule together, and says nothing of any one energy's accuracy. The simpler comparisons of rates that are given here weren't tested themselves, and neither they nor the methods' agreement should be read as a forecast of whether or where a film grows. Each surface is one small, ideal patch, which is taken to stay as it is. A rate is that of the most reactive site that was found, however scarce, so a face with few such sites can seem as reactive as one with many. Steps, grain boundaries, dirt, later reactions, the precursor's decomposition in the gas and the growth of nuclei are left out, so a ratio of first steps' rates isn't a film's selectivity. This method's transition states missed our check against measurements: r²SCAN+rVV10 put 18 of 19, mostly of small molecules on silicon and metals, lower against the gas than experiments do, and was off by 0.38 eV on average (76% of their mean size, or 3.7 decades in a rate at 250 °C), and rev-vdW-DF2 by 0.30 eV (59%). A second check judged r²SCAN+rVV10's mean errors by pass marks that we fixed beforehand. Its measurements are mostly of small molecules, and its desorptions mostly of weakly bound ones, near 200 K. The 55 free-energy barriers to desorption from metals were 22% off, mostly too high, which passes, but is no better than guessing one value for all (rev-vdW-DF2 was 30% off, mostly too low, and misses). Without Au and Ag r²SCAN+rVV10's error is 32%, which would miss. The 31 on bare oxides and graphite were 18% off, which passes (rev-vdW-DF2 was 29% off, and misses). The 20 prefactors of desorption were 1.5 decades off, mostly too high, which only just passes, but is no better than guessing one value for all. The 16 free-energy barriers to a first reaction on metals were 26% off, mostly too low, which misses (rev-vdW-DF2 was 26% off, mostly too low, and misses). The 14 free-energy barriers to a layer's decomposition on metals were 51% off, mostly too high, which misses, and is no better than guessing one value for all (rev-vdW-DF2 was 50% off, and misses). The worst was four times too high, in a perfect layer that left its fragments no free site, and 3 more layers gave no value. The 10 chances that a precursor reacts at a collision were 4.2 decades off, too high in 8, which misses, and is no better than guessing one value for all (rev-vdW-DF2 was 4.0 decades off, too high in 8, and misses). About half of those references are our estimates from the dose that saturates a face, whereas the calculation is for its best site. The 12 chances that H₂ or CH₄ reacts at a collision with a metal were 1.6 decades off, too high in 12, which passes (rev-vdW-DF2 was 1.0 decades off, too high in 10, and passes). The 43 full layers' densities were 27% off, which misses. On metals the outcome was right for 42 of 43 molecules that react on heating, and 18 of 27 that leave whole, which misses. Another 5 of its slowest cases hadn't ended. No rate was checked for a precursor of Mo, Ru or Hf, on a native oxide, or for any precursor on a layer. The SiO₂ slab isn't in its lowest form. The values here count from the slab as it was prepared, unless they say otherwise.", "definitions": "Energies are electronic ones, in eV, with no zero-point term. A binding energy, a top and a reaction energy count from the surface and the molecule apart, and are negative where they lie lower. A reaction's top is its highest saddle, or what stands in for one, and its products may lie higher still. Its barrier is that top above the whole molecule's bound state, as it's given. No barrier was searched between that state and the gas or a path's start, so the desorption barrier is taken as the binding's size. A reaction's values are those of the site where its path was followed, and its product may lie lower at another. A table of the fastest reaction's rates takes each method's own fastest at each temperature. But on a layer each reaction's way in from the gas was followed too, and gives the top where it's the harder step. A star marks what is bound to the surface, and ·H a molecule or ligand that has taken up a hydrogen.", "rates": {"about": "Rates are by transition-state theory, from each named method's energies on r²SCAN+rVV10's structures, with a value for each temperature. The spread is the range of the methods' logarithms. rev-vdW-DF2 and optB88-vdW are close kin, so their agreement shows little. Gases are ideal, with their translation, rigid rotation, symmetry number and spin. Calculated vibrations are r²SCAN+rVV10's harmonic ones, of the whole molecule and of the surface's light atoms that it engages. A small imaginary one counts as real, and any under 50 cm⁻¹ is raised to that. Vibrations from the clean face are r²SCAN+rVV10's harmonic ones for the same sort of state without the inhibitor, so they leave out any entropy that crowding takes. Estimated vibrations come from a rule of ours, which turns a gas's rigid motions into soft vibrations and is fitted to calculated ones, so their prefactors are only typical ones. On 919 calculated states, most of them outside that fit, it misses the free energy's thermal part by 12% on average (about 13-fold in a rate at 280 °C), and by far more with bulky ligands, so it's shifted to match a like calculated state where there is one. Every site is taken to cover 0.2 nm², to match the calculated one, to ignore its neighbours and to trap each molecule that strikes it while it's empty. Desorption follows from that by detailed balance. “At once” marks a constant over kT/h, about 10¹³ s⁻¹, where this theory fails and no spread is given. A reaction's rate is how fast an unreacted site is converted for good, if that were its only reaction. A product can fall back until its by-product leaves, or until a further step uses it up, which is assumed to take a second. Only the time that a site spends unreacted is counted, so a rate can exceed that step's. A reaction with no barrier, whose product lies below the bound molecule, is taken straight from the gas, with no wait as that molecule, so its rate is an upper limit. An H atom that splits off an arriving molecule on a metal is assumed not to return. The rate includes the wait for a molecule, so it can't exceed the collisions, and methods that all reach that limit may still differ on the barrier. Tunnelling, other conformers and a weakly bound molecule's free gliding are left out, so the spread isn't the whole error. These are single steps on an ideal face, and not rates of growth.", "celsius": [250, 400, 550], "pressures_Pa": {"precursor": 10, "inhibitor": 100}}, "surfaces": {"NiAl(110)": {"is": "bare NiAl(110)", "work_function_eV": {"r²SCAN+rVV10": 4.87}}, "SiO₂": {"is": "amorphous SiO₂ with 4.1 OH per nm²", "note": "This is one patch of 1.5 nm² of one glass, whose sites differ from each other and from other patches'. It has strained small rings, and hollows about 5 Å deep.", "slab's_band_edges_from_the_vacuum_eV": {"r²SCAN+rVV10": {"highest_filled": -8.15, "lowest_empty": -1.93}, "HSE06-D3(BJ)": {"highest_filled": -9.09, "lowest_empty": -1.75}}}}, "precursor_on_the_clean_surfaces": {"NiAl(110)": {"cell": "0.92 nm², 64 atoms before the gas, 3×3 k-points and 510 eV", "whole_molecule": {"held_by": "4 bonds between its Cl and the face's Al, 1 bond between its Mo and the face's Ni and 4 bonds between its Mo and the face's Al", "shortest_distances_Å": {"its Cl to the face's Al": 2.3, "its Mo to the face's Ni": 2.59, "its Mo to the face's Al": 3.3}, "its_most_stretched_bond": "Mo–Cl, by 11%", "bader_charge_of_the_bound_molecule_e": -1.92, "binding_energy_eV": {"r²SCAN+rVV10": -3.66, "rev-vdW-DF2": -3.08, "optB88-vdW": -3.22, "spread": "0.58 eV (16%)"}, "vibrations": "calculated", "desorption": {"log10_prefactor_per_second_at_400_C": 17.5, "log10_rate_constant_per_second": {"r²SCAN+rVV10": [-16.5, -8.9, -4.1], "rev-vdW-DF2": [-10.8, -4.5, -0.5], "optB88-vdW": [-12.3, -5.6, -1.4], "spread": [5.7, 4.4, 3.6]}}}, "fastest_reaction_by_r²SCAN+rVV10_at_400_C": {"equation": "MoCl₅ → MoCl₄* + Cl*", "doubts": ["Some of these results are doubtful; see the notes after them."], "sort": "scission of its Mo–Cl bond", "bader_charge_of_the_gas's_atoms_at_its_end_e": -1.9, "reaction_energy_eV": {"r²SCAN+rVV10": -3.84, "rev-vdW-DF2": -3.27, "optB88-vdW": -3.27, "spread": "0.57 eV (15%)"}, "vibrations": "calculated", "notes_on_the_results": {"doubts": ["No barrier was found on the path to its product, so its rate is an upper limit.", "Its path starts from a shallow minimum 0.29 eV above the bound molecule in r²SCAN+rVV10, so a molecule that has settled needs at least that much.", "Its reaction energy is that of a lower form of the product, to which no way was calculated."]}}, "log10_rate_of_the_fastest_reaction_per_site_per_second": {"r²SCAN+rVV10": [4.1, 4.1, 4.0], "rev-vdW-DF2": [4.1, 4.1, 4.0], "optB88-vdW": [4.1, 4.1, 4.0], "spread": [0.0, 0.0, 0.0]}}, "SiO₂": {"cell": "1.45 nm², 101 atoms before the gas, 1×1 k-points and 540 eV", "whole_molecule": {"held_by": "1 bond between its Mo and the face's O and 1 hydrogen bond between its Cl and the face's H", "shortest_distances_Å": {"its Mo to the face's O": 2.28, "its Cl to the face's H": 2.11}, "bader_charge_of_the_bound_molecule_e": -0.04, "binding_energy_eV": {"r²SCAN+rVV10": -1.08, "rev-vdW-DF2": -0.9, "optB88-vdW": -1.18, "HSE06-D3(BJ)": -1.15, "spread": "0.28 eV (26%)"}, "vibrations": "calculated", "desorption": {"log10_prefactor_per_second_at_400_C": 17.6, "log10_rate_constant_per_second": {"r²SCAN+rVV10": [8.3, 10.4, 11.7], "rev-vdW-DF2": [10.0, 11.7, 12.8], "optB88-vdW": [7.4, 9.7, 11.1], "HSE06-D3(BJ)": [7.6, 9.9, 11.3], "spread": [2.6, 2.0, 1.7]}}}, "fastest_reaction_by_r²SCAN+rVV10_at_400_C": {"equation": "O–H* + MoCl₅ → O–MoCl₄* + HCl", "doubts": ["Some of these results are doubtful; see the notes after them."], "sort": "exchange of its Cl with the face's O–H", "lengths_at_its_top_Å": {"O–H, parting": 1.83, "H–Cl, forming": 1.31, "Mo–O, forming": 1.96}, "barrier_eV": {"r²SCAN+rVV10": 0.66, "rev-vdW-DF2": 0.6, "optB88-vdW": 0.56, "HSE06-D3(BJ)": 0.64, "spread": "0.10 eV (15%)"}, "top_eV": {"r²SCAN+rVV10": -0.41, "rev-vdW-DF2": -0.31, "optB88-vdW": -0.62, "HSE06-D3(BJ)": -0.51, "spread": "0.31 eV (76%)"}, "reaction_energy_with_the_by_product_in_the_gas_eV": {"r²SCAN+rVV10": -0.2, "rev-vdW-DF2": -0.15, "optB88-vdW": -0.4, "HSE06-D3(BJ)": -0.35, "spread": "0.25 eV (125%)"}, "the_same_with_the_product_settled_to_a_lower_form_which_the_rates_do_not_use_eV": {"r²SCAN+rVV10": -0.67, "rev-vdW-DF2": -0.5, "optB88-vdW": -0.65, "HSE06-D3(BJ)": -0.72, "spread": "0.22 eV (33%)"}, "desorption_barrier_of_the_by_product_eV": {"r²SCAN+rVV10": 0.34, "rev-vdW-DF2": 0.31, "optB88-vdW": 0.4, "HSE06-D3(BJ)": 0.37, "spread": "0.09 eV (26%)"}, "vibrations": "calculated", "log10_prefactor_per_second_at_400_C": 13.3, "notes_on_the_results": {"doubts": ["Another proposed path, which might be lower, came to nothing in DFT."]}}, "log10_rate_of_the_fastest_reaction_per_site_per_second": {"r²SCAN+rVV10": [3.1, 2.3, 1.8], "rev-vdW-DF2": [2.2, 1.6, 1.2], "optB88-vdW": [4.1, 3.7, 3.1], "HSE06-D3(BJ)": [3.8, 3.0, 2.4], "spread": [1.9, 2.1, 1.9]}, "other_reactions": [{"equation": "MoCl₅ → MoCl₄* + Cl*", "no_result": "DFT followed it, but its top, its product or its rate was unsound, so its values are left out. As calculated it wasn't clearly faster than those that are given, though it might be."}]}}, "inhibitor_on_the_clean_surfaces": {"NiAl(110)": {"cell": "0.92 nm², 64 atoms before the gas, 3×3 k-points and 510 eV", "whole_molecule": {"held_by": "1 bond between its N and the face's Al", "shortest_distances_Å": {"its N to the face's Al": 2.16}, "its_most_stretched_bond": "N–C, by 3%", "bader_charge_of_the_bound_molecule_e": -0.07, "binding_energy_eV": {"r²SCAN+rVV10": -1.1, "rev-vdW-DF2": -0.98, "optB88-vdW": -1.07, "spread": "0.12 eV (11%)"}, "vibrations": "calculated", "desorption": {"log10_prefactor_per_second_at_400_C": 17.2, "log10_rate_constant_per_second": {"r²SCAN+rVV10": [8.1, 10.1, 11.4], "rev-vdW-DF2": [9.2, 11.0, 12.1], "optB88-vdW": [8.3, 10.3, 11.6], "spread": [1.1, 0.9, 0.7]}}}, "fastest_reaction_by_r²SCAN+rVV10_at_400_C": {"equation": "aniline → NHPh* + H*, by N–H scission", "doubts": ["Some of these results are doubtful; see the notes after them."], "sort": "scission of its N–H bond", "lengths_at_its_top_Å": {"N–H, parting": 1.52}, "bader_charge_of_the_gas's_atoms_at_its_end_e": -1.18, "barrier_eV": {"r²SCAN+rVV10": 1.08, "rev-vdW-DF2": 1.03, "optB88-vdW": 1.07, "spread": "0.05 eV (5%)"}, "reaction_energy_eV": {"r²SCAN+rVV10": -0.97, "rev-vdW-DF2": -0.75, "optB88-vdW": -0.8, "spread": "0.22 eV (23%)"}, "vibrations": "calculated", "log10_prefactor_per_second_at_400_C": 13.2, "notes_on_the_results": {"doubts": ["By r²SCAN+rVV10 at 400 °C its H could return within a second, so its rate holds only if that H is carried off."]}}, "log10_rate_of_the_fastest_reaction_per_site_per_second": {"r²SCAN+rVV10": [1.9, 1.7, 1.6], "rev-vdW-DF2": [1.2, 1.2, 1.2], "optB88-vdW": [1.8, 1.6, 1.5], "spread": [0.7, 0.5, 0.4]}, "other_reactions": [{"equation": "aniline → C₆H₆N* + H*, by C–H scission", "r²SCAN+rVV10": {"reaction_energy_eV": -0.73}}]}, "SiO₂": {"cell": "1.45 nm², 101 atoms before the gas, 1×1 k-points and 540 eV", "whole_molecule": {"held_by": "1 hydrogen bond between its N and the face's H", "shortest_distances_Å": {"its N to the face's H": 1.73}, "bader_charge_of_the_bound_molecule_e": 0.11, "binding_energy_eV": {"r²SCAN+rVV10": -1.13, "rev-vdW-DF2": -1.03, "optB88-vdW": -1.3, "HSE06-D3(BJ)": -1.16, "ωB97M-V": -1.17, "spread": "0.27 eV (24%)"}, "vibrations": "calculated", "desorption": {"log10_prefactor_per_second_at_400_C": 17.1, "log10_rate_constant_per_second": {"r²SCAN+rVV10": [7.5, 9.6, 11.0], "rev-vdW-DF2": [8.5, 10.4, 11.6], "optB88-vdW": [5.8, 8.4, 9.9], "HSE06-D3(BJ)": [7.2, 9.4, 10.8], "ωB97M-V": [7.1, 9.4, 10.8], "spread": [2.7, 2.0, 1.7]}}}, "fastest_reaction_by_r²SCAN+rVV10_at_400_C": {"equation": "OH* + aniline → NHPh* + H₂O", "doubts": ["Some of these results are doubtful; see the notes after them."], "sort": "condensation of its N–H with the face's O–H group", "lengths_at_its_top_Å": {"N–H, parting": 1.34, "O–H, parting": 1.34, "Si–N, forming": 1.85, "H–O, forming": 1.18}, "barrier_eV": {"r²SCAN+rVV10": 1.66, "rev-vdW-DF2": 1.54, "optB88-vdW": 1.68, "HSE06-D3(BJ)": 1.67, "ωB97M-V": 1.8, "spread": "0.26 eV (16%)"}, "desorption_barrier_of_the_by_product_eV": {"r²SCAN+rVV10": 0.5, "rev-vdW-DF2": 0.38, "optB88-vdW": 0.46, "HSE06-D3(BJ)": 0.39, "ωB97M-V": 0.47, "spread": "0.12 eV (24%)"}, "vibrations": "calculated", "log10_prefactor_per_second_at_400_C": 11.8, "notes_on_the_results": {"doubts": ["An approximate top stands in for its transition state, so its rate is rough.", "Its top is a saddle that a separate search of ours found, and wasn't converged again here."]}}, "log10_rate_of_the_fastest_reaction_per_site_per_second": {"r²SCAN+rVV10": [-4.9, -3.9, -3.2], "rev-vdW-DF2": [-4.7, -3.7, -3.1], "optB88-vdW": [-3.6, -2.8, -2.3], "HSE06-D3(BJ)": [-4.7, -3.7, -3.1], "ωB97M-V": [-5.9, -4.7, -3.8], "spread": [2.3, 1.9, 1.5]}, "other_reactions": [{"equation": "aniline → NHPh* + H*, by N–H scission, opening one of the face's Si–O bonds", "r²SCAN+rVV10": {"reaction_energy_eV": -0.46}, "notes_on_the_results": {"doubts": ["At 400 °C its product mostly falls back."]}}]}}, "inhibitor_layers": {"NiAl(110)": {"form": "a layer of C₆H₆N from aniline, held by N–Al bonds (aniline → C₆H₆N* + ½ H₂)", "molecules_in_the_cell": 4, "molecules_per_nm2": 4.3, "height_Å": 6.2, "bonds_to_the_face": {"N–Ni": {"for_each_molecule": 0.8, "mean_Å": 2.08}, "N–Al": {"for_each_molecule": 1.0, "mean_Å": 1.93}}, "share_of_the_face_hidden_from_above": 0.98, "widest_opening_from_above_Å": 0.6, "widest_opening_with_one_missing_Å": 2.7, "energy_of_adding_the_first_eV": {"r²SCAN+rVV10": -0.54, "rev-vdW-DF2": -0.46, "optB88-vdW": -0.57, "spread": "0.11 eV (20%)"}}, "SiO₂": {"form": "a layer of C₆H₆N from aniline, held by N–Si bonds, in place of some of the face's OH (aniline + OH* → C₆H₆N* + H₂O)", "molecules_in_the_cell": 5, "molecules_per_nm2": 3.4, "height_Å": 3.9, "bonds_to_the_face": {"N–Si": {"mean_Å": 1.7}}, "hydrogen_bonds": {"the face's O–H to its N": {"for_each_molecule": 0.2, "mean_Å": 1.78}, "its N–H to the face's O": {"for_each_molecule": 0.2, "mean_Å": 2.17}}, "share_of_the_face_hidden_from_above": 0.81, "widest_opening_from_above_Å": 3.2, "widest_opening_with_one_missing_Å": 4.3, "energy_of_adding_the_first_eV": {"r²SCAN+rVV10": 0.11, "rev-vdW-DF2": 0.12, "optB88-vdW": -0.07, "HSE06-D3(BJ)": -0.05, "ωB97M-V": 0.0, "spread": "0.19 eV (173%)"}, "notes_on_the_results": {"doubts": ["By r²SCAN+rVV10 this form wouldn't be taken up in 100 s at 100 Pa and then stay for a second, between 100 and 300 °C, so the layer may not form.", "At 200 °C, with the inhibitor at 100 Pa and what it gives off at 0.1 Pa, this layer's free energy is about 0.4 eV a cell above that of a layer of 1 molecule, by r²SCAN+rVV10 and a lone molecule's thermal terms. So it would fill only with more of the inhibitor, or less of that gas."]}}}, "precursor_on_a_full_layer": {"NiAl(110)": {"note": "These take the layer as given, though r²SCAN+rVV10 doesn't show it to stay at 400 or 550 °C.", "cell": "0.92 nm², with 116 atoms in the slab and its layer, 2×2 k-points and a cutoff of 510 eV", "doubts": ["Some of these results are doubtful; see the notes after them."], "whole_molecule": {"held_by": "the charge that it has traded with the surface, with no bond or hydrogen bond, going by distances", "shortest_distances_Å": {"its Cl to an inhibitor's H": 2.73}, "height_of_its_Mo_above_the_undisturbed_layer's_highest_heavy_atom_Å": 2.2, "bader_charge_of_the_bound_molecule_e": -0.53, "binding_energy_eV": {"r²SCAN+rVV10": -1.05, "rev-vdW-DF2": -0.75, "optB88-vdW": -0.91, "spread": "0.30 eV (29%)"}, "vibrations": "estimated", "desorption": {"log10_prefactor_per_second_at_400_C": 16.8, "log10_rate_constant_per_second": {"r²SCAN+rVV10": [8.1, 10.0, 11.3], "rev-vdW-DF2": [11.0, 12.3, 13.1], "optB88-vdW": [9.4, 11.1, 12.1], "spread": [2.9, 2.3, 1.8]}}}, "fastest_reaction_by_r²SCAN+rVV10_at_400_C": {"doubts": ["Some of these results are doubtful; see the notes after them."], "sort": "an attack at the N that anchors the inhibitor, with a ligand going to the face's Ni", "barrier_eV": {"r²SCAN+rVV10": 1.95, "rev-vdW-DF2": 2.08, "optB88-vdW": 1.98, "spread": "0.13 eV (7%)"}, "top_eV": {"r²SCAN+rVV10": 0.89, "rev-vdW-DF2": 1.33, "optB88-vdW": 1.07, "spread": "0.44 eV (49%)"}, "reaction_energy_with_the_by_product_in_the_gas_eV": {"r²SCAN+rVV10": -0.44, "rev-vdW-DF2": -0.38, "optB88-vdW": -0.21, "spread": "0.23 eV (52%)"}, "desorption_barrier_of_the_by_product_eV": {"r²SCAN+rVV10": 1.37, "rev-vdW-DF2": 0.96, "optB88-vdW": 1.29, "spread": "0.41 eV (30%)"}, "vibrations": "estimated", "log10_prefactor_per_second_at_400_C": 12.6, "notes_on_the_results": {"doubts": ["A constrained structure stands in for its transition state, so its rate is rough.", "Its top is a structure with the whole precursor held where its way in between the inhibitors was hardest in the learned potential. That top, and so the barrier, are those of getting in between the inhibitors, and not of the change in bonds.", "Other bonds changed too, or an inhibitor was pushed up, and the energies include that."]}}, "log10_rate_of_the_fastest_reaction_per_site_per_second": {"r²SCAN+rVV10": [-10.5, -8.3, -6.8], "rev-vdW-DF2": [-14.7, -11.5, -9.5], "optB88-vdW": [-12.2, -9.6, -7.9], "spread": [4.2, 3.2, 2.7]}, "notes_on_the_results": {"doubts": ["The bound precursor is partly or wholly an ion, with no bond to the face or the layer. Such ions repel, so this binding holds only for about one to a cell, and doesn't show that they would fill the sites. No hybrid checked that transfer of charge, which semilocal functionals tend to overstate."]}}, "SiO₂": "It wasn't calculated, since this layer isn't shown to stay at any of these temperatures, by any of the methods."}, "precursor_on_a_layer_with_one_molecule_missing": {"NiAl(110)": {"note": "These take the layer as given, though r²SCAN+rVV10 doesn't show it to stay at 400 or 550 °C.", "cell": "0.92 nm², with 103 atoms in the slab and its layer, 2×2 k-points and a cutoff of 510 eV", "doubts": ["Some of these results are doubtful; see the notes after them."], "whole_molecule": {"held_by": "bonding of its Cl to the face's Al, bonding of its Mo to the face's Ni, bonding of its Cl to the face's Ni, bonding of its Mo to the face's Al and hydrogen bonding of its Cl to an inhibitor's H", "shortest_distances_Å": {"its Cl to the face's Al": 2.31}, "height_of_its_Mo_above_the_undisturbed_layer's_highest_heavy_atom_Å": -3.1, "bader_charge_of_the_bound_molecule_e": -1.86, "binding_energy_eV": {"r²SCAN+rVV10": -2.65, "rev-vdW-DF2": -2.07, "optB88-vdW": -2.26, "spread": "0.58 eV (22%)"}, "vibrations": "estimated", "desorption": {"log10_prefactor_per_second_at_400_C": 17.8, "log10_rate_constant_per_second": {"r²SCAN+rVV10": [-6.4, -1.0, 2.4], "rev-vdW-DF2": [-0.9, 3.3, 5.9], "optB88-vdW": [-2.7, 1.9, 4.8], "spread": [5.5, 4.3, 3.5]}}}, "reactions": "No further reaction was searched, since in the learned potential the precursor reacts freely with the face itself. The products of scission of its Mo–Cl bond didn't keep their bonds as DFT relaxed them.", "notes_on_the_results": {"doubts": ["The search moved inhibitors by up to 1.9 Å across the face, and the energies include that. No barrier to those moves was calculated, so the layer may block more than this shows."]}}, "SiO₂": "It wasn't calculated, since this layer isn't shown to stay at any of these temperatures, by any of the methods."}, "comparison": {"about": "These are calculated steps on ideal slabs, and no forecast of whether or where a film grows, even where the methods agree. A rule that we built on such steps called 22 of 50 published cases of selective deposition rightly (44%), where always saying “no selectivity” gets 25. What follows comes from the same states as the rates above. The precursor's uptake is how often an empty site gains it for at least a second. Where the bound molecule stays that long, every collision is assumed to count, less any that a calculated saddle before that state turns back. Otherwise it's the collisions times the chance of its likeliest reaction that leaves its central atom there. It has a range where a product can fall back or carry that atom off, or where the whole molecule, if it ignored its neighbours, would fill most sites but leaves within a second, as the further step that uses that state up takes a second or no time. Where r²SCAN+rVV10 has a by-product leave within that second, its calculated exit is the further step, and gives no range. By our own criterion the inhibitor stays where a lone molecule takes the layer's form within 100 s at 100 Pa, and then can't return to the gas within a second. A form that loses an H to a metal, or an acidic one to a bare metallic nitride's N or a metal's adsorbed O (whose hop to the metal is assumed), stays instead unless it's over 0.2 eV uphill in free energy, with that H adsorbed or gone as H₂ at 0.1 Pa, and always where we lack the H's energy. The layer is then taken to be complete, unless heat removes one of its molecules, or takes one over the top of a scission on a metal (other than a β hydrogen's), within a second, which may only thin it, and the precursor then has no rate. Nor has it where a form that wouldn't last crosses such a top, or loses one of two fragments other than H, sooner than it returns to the gas. Otherwise, where no form stays the surface is taken to be clean, though a few molecules may still break there, and where only another form does, whose layer wasn't calculated, the precursor has no rate. A layer is full by our own cut-off on what a further molecule gains, and a missing molecule's site is as it was before the inhibitor came. Further bonds, cross-links and reactions of a molecule's leftover ligands are left out, and only a few sorts of loss were searched. A form that has given off a by-product is assumed not to return, though on a hydroxylated oxide it might, by taking a neighbouring OH's proton.", "the_inhibitor's_fate": {"NiAl(110)": {"note": "These leave out its decomposition, which has no calculated rate.", "r²SCAN+rVV10": ["stays unless it decomposes", "doesn't stay", "doesn't stay"], "rev-vdW-DF2": ["stays unless it decomposes", "doesn't stay", "doesn't stay"], "optB88-vdW": ["stays unless it decomposes", "doesn't stay", "doesn't stay"]}, "SiO₂": {"r²SCAN+rVV10": ["reacts too slowly to stay", "reacts too slowly to stay", "reacts too slowly to stay"], "rev-vdW-DF2": ["reacts too slowly to stay", "reacts too slowly to stay", "reacts too slowly to stay"], "optB88-vdW": ["reacts too slowly to stay", "reacts too slowly to stay", "reacts too slowly to stay"], "HSE06-D3(BJ)": ["reacts too slowly to stay", "reacts too slowly to stay", "reacts too slowly to stay"], "ωB97M-V": ["reacts too slowly to stay", "reacts too slowly to stay", "reacts too slowly to stay"]}}, "log10_of_the_precursor's_uptake_on_NiAl(110)_over_that_on_SiO₂": {"without the inhibitor": {"r²SCAN+rVV10": [1.0, 1.8, 2.2], "rev-vdW-DF2": [2.0, 2.5, 2.8], "optB88-vdW": [0.0, 0.4, 1.0], "spread": [2.0, 2.1, 1.8]}}, "at_400_C": {"the inhibitor": "By r²SCAN+rVV10, on NiAl(110) the inhibitor doesn't stay, and on SiO₂ it reacts too slowly to stay. On SiO₂ the inhibitor would react in about 10^3.9 s, so a longer dose or a slightly lower barrier would leave some of it. On SiO₂ the inhibitor's own barrier is rough, as its top is no saddle.", "without the inhibitor": "By r²SCAN+rVV10, on NiAl(110) the precursor binds by 3.7 eV and stays, and is assumed to be taken up at every collision, which is an upper limit, as any barrier on its way in is left out. On SiO₂ the precursor is taken up by reacting (O–H* + MoCl₅ → O–MoCl₄* + HCl), at about 10^2 s⁻¹. On SiO₂ that reaction may have an easier way than the one that is given, so the rate may be too low. Its calculated uptake is at least tenfold faster on NiAl(110) by r²SCAN+rVV10 and rev-vdW-DF2, but within tenfold on the two by optB88-vdW. It's over 1 s⁻¹ on both by all 3 methods."}}, "run_times": {"about": "Measured hours of all the calculations that this pair draws on, most of which other records share. A card is a GPU.", "programs": ["dft", "dft", "PET-MAD-S 1.6.0", "simple-dftd3 1.7"], "r²SCAN+rVV10": {"core_hours": 612.88}, "rev-vdW-DF2": {"core_hours": 54.22}, "optB88-vdW": {"core_hours": 51.1}, "HSE06-D3(BJ)": {"core_hours": 4.04, "card_hours": 0.14}, "ωB97M-V": {"core_hours": 6.77, "card_hours": 0.16}, "searches, and other runs": {"core_hours": 249.64, "card_hours": 0.16}}}